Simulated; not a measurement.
{"formula": "Zr2TaS6", "space_group": "C2/m", "property": "barrier to an atom's migration", "of": {"atom": "S", "mechanism": "interstitial", "path": "the easiest that leads in all three directions"}, "method": {"name": "r²SCAN+rVV10 in a supercell, on paths from nudged elastic bands in the learned potential PET-MAD", "program": "The DFT code, with UPET 0.3.1 and ASE 3.30 for the paths", "known_error": ""}, "notes": ["The barrier is the least energy, above the lowest form of one isolated interstitial, at which the hops that were found join into one network in three directions. The energy to make the interstitial, its binding to other defects, and zero-point motion are left out.", "The supercell has 45 atoms and repeats every 8.5 Å, with the crystal's lattice held. The interstitial is neutral, since the crystal is a metal.", "The potential's own figures and the hops' lengths come from structures that the learned potential PET-MAD relaxed and DFT didn't. The potential was trained on r²SCAN.", "An element's sites are numbered in the order in which the structure lists them.", "The search follows a limited number of forms and hops, and can miss a lower path.", "Fixed settings of the search for hops, unless a run says otherwise: BFGS relaxes the defect's forms to 0.015 eV/Å or for 150 steps, whichever comes first. Each hop is first relaxed halfway along, in up to 5 of the roomiest ways past the atoms in between. Only hops that may bear on a barrier, and a few more, get a band, by one of those ways. Another way gets one only if its middle lies below that band's top, so a lower way can be missed. A band starts with 5 to 9 images between its ends, and has springs of 1 eV/Å² and the improved tangent. FIRE moves it to 0.3 eV/Å or for 25 steps, and then, with its top image climbing and looser limits for the others, to 0.04 eV/Å or for 80 steps. A band that passes a resting place is split there. A top image that hasn't settled is then moved on its own, by BFGS. A hop is given up if its ends relax to other places, if over 0.12 eV/Å is left on its top image, or if an atom jumps over 2.2 Å between images. In a larger cell BFGS relaxes each form and saddle to 0.01 eV/Å or for 110 steps, with a saddle kept from moving along its unstable mode, or along its band if none is found. It counts as lost there if its fastest atom's distance to one of its 4 nearest neighbours changes by over 0.3 Å. Any band still running 120 minutes into the search is stopped, and so is any relaxation at 180 minutes.", "Fixed settings of the denser bands in PET-MAD: up to 12 hops that still have no saddle, and may decide the easiest path or the barrier that was asked for, get such bands from two starts, and keep the lower. Those have 7 to 35 images between their ends, whatever number the run has set, and springs of 5 eV/Å². FIRE moves them whole for up to 250 steps, and only then do their top images climb, by BFGS. They are given up 220 minutes into the search, and in this potential the search's other two limits on time are 180 minutes longer than usual.", "Fixed settings of DFT's correction of a hop: it takes up to 10 quasi-Newton steps, which start from the potential's force constants and move no atom over 0.2 Å. They end once the next is predicted to change the energy by under 0.02 eV, or 0.06 after the last that is allowed, and that change is added. A saddle whose first forces reach 0.15 eV/Å (rms) is also tested by a step off it, if any step is left.", "The values leave out spin–orbit coupling."], "caution": "Some of these results are doubtful; see the notes after them.", "values": {"barrier_in_all_three_directions_eV": 2.2, "hops_calculated_in_DFT": [{"between": "form B and form D", "atoms_move_in_step": false, "atoms_move_by_Å": [3.68, 1.06, 0.96], "saddle_above_the_lowest_form_eV": 2.2}], "neighbours_of_the_atom_that_moves_farthest": {"at_the_limiting_saddle": "2 Ta at 2.35 to 2.59 Å, 1 Zr at 2.41 Å and 2 S at 2.15 to 2.45 Å", "nearest_other_atom_there": "S at 2.89 Å", "nearest_Ta_there_had_they_not_moved": "1.78 to 2.97 Å"}, "by_the_learned_potential_alone": {"barrier_in_all_three_directions_without_size_correction_eV": 2.16, "energies_along_the_limiting_hop_without_size_correction_eV": [0.32, 0.46, 0.57, 0.51, 0.36, 0.5, 1.17, 1.81, 2.16, 1.41, 1.18, 1.27, 0.95, 0.77, 1.11, 1.18, 0.77, 0.57, 0.43, 0.42, 0.44, 0.64, 0.89, 0.37, 0.88, 0.52, 0.42, 0.42, 0.43, 0.52, 0.58, 0.98, 0.78, 0.85, 0.53, 0.77, 0.42], "limiting_hop_bows_by_Å": 2.6}}, "structure": {"cell": {"a": 13.332, "b": 3.551, "c": 8.526, "beta": 105.85}, "sites": [["Zr", "4i", 0.3337, 0, 0.6696], ["Ta", "2a", 0, 0, 0], ["S", "4i", 0.0228, 0, 0.2963], ["S", "4i", 0.3069, 0, 0.3599], ["S", "4i", 0.3665, 0, 0.9809]], "relaxed_in": "r²SCAN+rVV10", "starting_structure": "a calculated one from the Alexandria database"}, "ground_state": {"method": "r²SCAN+rVV10", "program": "dft", "energy_above_hull_meV_per_atom": 36, "magnetic_order": "none"}, "notes_on_the_results": {"notes": ["As the potential relaxes it in this supercell, without DFT, the interstitial can rest in several forms. Form A is a pair of S atoms 2.03 Å apart, in place of one on a site of S3. Form B, which is 0.32 eV higher, is a pair of S atoms 2.05 Å apart, in place of one on a site of S2. Form C, which is 0.38 eV higher, is a pair of S atoms 2.05 Å apart, in place of one on a site of S2. Form D, which is 0.41 eV higher, is a pair of S atoms 2.04 Å apart, in place of one on a site of S1.", "The path also needs 4 other kinds of hop, with lower saddles, which this calculation left to the potential. As the potential relaxes it, the path of the 2.20 eV hop bows 2.6 Å, so there may be other ways between its ends, which weren't followed. The search sought no hop to a further resting place, which the potential alone puts 1.02 eV above the lowest form in the cell of 45 atoms. That is below the potential's own top for the 2.20 eV hop, so a path by way of it might be lower.", "The barrier isn't corrected for the strain between the defect and its periodic copies, which is often worth 0.1 eV. The potential's correction, from a cell of 315 atoms (18.8 Å), wasn't applied, since not every form and saddle could be followed into that cell.", "In the potential, and before any correction for the cell's size, the limiting hop has a resting place on the way, 1.80 eV below the saddle.", "On the potential's interstitial and saddle, r²SCAN+rVV10 found forces of 0.16 eV/Å (rms). Relaxing them in r²SCAN+rVV10 moved atoms by up to 0.08 Å. That took 1 step for the interstitial and 1 step for the saddle.", "Of 40 candidate hops, the potential has a finished band for 28. The search dropped 4 of the 40 beforehand, for lying over about 5 eV halfway or for sliding to another resting place. With no correction for the cell's size, it has the limiting hop's top at 2.16 eV. The lowest hops that this calculation left to the potential are one from form A to form A, in which 3 atoms move together, by 1.52, 1.08 and 1.08 Å, with its top at 0.65 eV; one from form B to form B, in which the interstitial only turns in place, 2 atoms moving by 1.08 and 0.85 Å, at 0.67 eV; one from form B to form D, in which 3 atoms move together, by 1.49, 1.13 and 0.96 Å, at 0.78 eV. Those with no finished band include one from form D to form D, in which 3 atoms move, by 3.16, 1.25 and 0.96 Å, whose roughly relaxed middle lies at 0.99 eV.", "The easiest path, which crosses the crystal along b, takes 0.68 eV with a size correction, by a calculation that rests partly on structures which only the potential relaxed.", "To the potential this lattice is squeezed, with a mean pressure of 1.9 GPa, which can shift its own values.", "In the supercell the potential has 0.65 eV for the saddle that limits its own easiest path, and on the same structures, with no atom moved, a second potential, PET-OMat, has 0.52 eV."]}, "run_times": {"this_property": ["The learned potential PET-MAD, relaxations and nudged elastic bands for an interstitial's hops, then single points of the smaller cell in PET-OMat (46 atoms, at least 28 paths, minima and saddles relaxed again with 316 atoms): 3.8 h on 16 vCPUs (Intel Xeon).", "The learned potential PET-MAD, finite-difference Hessian to precondition DFT's steps, 2 runs (46 atoms): 33 to 44 s each on 4 vCPUs (AMD EPYC).", "r²SCAN+rVV10 single point, 5 runs (46 atoms, 75 k-points): 43 s to 1.7 min each on 16 vCPUs, summing to 6.2 min.", "Together these used 63 vCPU-hours."]}}